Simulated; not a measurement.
{"formula": "LaAu4Sn6", "space_group": "I-42m", "property": "relaxed structure and formation energy", "method": {"name": "r²SCAN", "program": "our DFT code", "known_error": "On alloys and other crystals with few anions or none in our tests, it missed measured formation enthalpies by 0.05 eV per atom and volumes by 1.5% on average. Its competing phases and elements may have used any of our builds. Put on one zero, their energies agreed within 0.13 meV per atom in nine of ten, but about one magnetic run in fifty ended in another state."}, "notes": ["A learned potential took the relaxation's first steps, and DFT finished it. No distortion of lower symmetry was looked for, except any that an order of spins or orbitals brings, so the crystal may be unstable against one.", "The values with spin–orbit coupling rest on a further run, with no atom moved. All the others leave it out. In our tests on six compounds, our DFT code and VASP differed by 0.01 eV per atom on average in the coupling's effect on the formation energy.", "The hull is built from a list of measured and predicted phases of these elements, in the same method. Most of those were relaxed by a learned potential and then loosely by DFT, which in a few left the potential's cell as it was.", "In our tests the cohesive energies of 22 transition metals missed by 0.4 eV per atom on average, and a compound carries its elements' errors in proportion.", "The states at the Fermi level are averaged over about 0.1 eV.", "A label such as Sn1 counts that element's sites, in the structure's order.", "The formation energy is relative to double hcp La, fcc Au and grey Sn.", "Our list of phases has no other structure of this formula, so none was compared.", "r²SCAN puts grey tin, the reference for Sn, about 0.1 eV per atom too far below white tin, the metal (against the real difference in Mehl et al., arXiv:2010.07168). So a metal's formation energy can be about 0.1 eV too high for each Sn atom, as our fit to measured intermetallics also finds, with a wide scatter. That changes its energy above the hull only where elemental Sn is a competing phase."], "structure": {"cell": {"a": 7.586, "c": 9.855}, "sites": [["La", "2a", 0, 0, 0], ["Au", "8i", 0.2248, 0.2248, 0.3971], ["Sn", "4c", 0, 0.5, 0], ["Sn", "8i", 0.1417, 0.1417, 0.6668]], "relaxed_in": "r²SCAN", "before_relaxation": {"source": "a calculated one from the Alexandria database", "space_group": "I-42m", "cell": {"a": 7.682, "c": 9.908}, "sites": [["La", "2a", 0, 0, 0], ["Au", "8i", 0.2259, 0.2259, 0.3989], ["Sn", "4c", 0, 0.5, 0], ["Sn", "8i", 0.1408, 0.1408, 0.6685]]}}, "values": {"formation_energy_eV_per_atom": -0.271, "energy_above_hull_meV_per_atom": 85, "cohesive_energy_eV_per_atom": 3.65, "band_gap_eV": 0.0, "states_at_fermi_level_per_eV_per_atom": 0.48, "unenhanced_sommerfeld_coefficient_mJ_per_K2_per_mol_of_atoms": 1.13, "density_g_per_cm3": 9.6, "volume_Å3_per_atom": 25.78, "magnetic_order": "none", "formation_energy_with_spin_orbit_eV_per_atom": -0.284, "band_gap_with_spin_orbit_eV": 0.0, "states_at_fermi_level_with_spin_orbit_per_eV_per_atom": 0.42, "dimensions_of_bonding": 3, "is_polar": false, "nearest_neighbours_Å": {"Au–Sn": 2.68, "La–Au": 3.12}, "neighbours": {"La": "4 Au at 3.12 Å and 8 Sn (4 at 3.62 and 4 at 3.79 Å) [4 more Sn at 4.18 Å]", "Au": "6 Sn at 2.68 to 2.92 Å and 1 La at 3.12 Å", "Sn1": "4 Au at 2.88 Å, 4 Sn at 3.35 Å and 2 La at 3.79 Å", "Sn2": "4 Au (1 at 2.68, 1 at 2.80 and 2 at 2.92 Å), 3 Sn (1 at 3.04 and 2 at 3.35 Å) and 1 La at 3.62 Å [1 more La at 4.18 Å]"}, "shortest_distances_of_other_pairs_Å": {"Au–Au": 3.97}, "lowest_mixture_of_other_formulas": [{"formula": "Au2Sn3", "space_group": "Pnma", "share_of_atoms": 0.455, "formation_energy_eV_per_atom": -0.115, "structure_is_from": "our own calculations"}, {"formula": "LaAu2Sn2", "space_group": "P2_1/m", "share_of_atoms": 0.455, "formation_energy_eV_per_atom": -0.669, "structure_is_from": "our own calculations"}, {"formula": "Sn", "share_of_atoms": 0.091}], "energy_above_that_mixture_meV_per_atom": 85}, "notes_on_the_results": {"notes": ["No lower state came from starting with parallel spins."]}, "run_times": {"relaxation_and_ground_state": ["The learned potential PET-MAD, first guess at the structure, which DFT may not use (11 atoms): 9 s on 4 vCPUs (Intel Xeon).", "Our DFT code, r²SCAN single point, 5 runs (11 atoms): from 10 s (5×5×5 k-mesh, light settings) to 26 s (7×7×7 k-mesh) on 4 vCPUs (AMD EPYC), summing to 85 s.", "Our DFT code, r²SCAN relaxation (11 atoms, 5×5×5 k-mesh, 5 steps): 14 s on 16 vCPUs (Intel Xeon).", "Our DFT code, r²SCAN single point with band energies (11 atoms, 192 k-points, bands at 94 k-points): 24 s on 16 vCPUs (Intel Xeon).", "Our DFT code, r²SCAN single point with density of states (11 atoms, 75 k-points, 600-point k-mesh for the density of states): 20 s on 4 vCPUs (Intel Xeon).", "Our DFT code, r²SCAN+SOC single point with density of states (11 atoms, 75 k-points, 600-point k-mesh for the density of states): 38 s on 16 vCPUs (Intel Xeon).", "Together these used 28 vCPU-minutes."]}}